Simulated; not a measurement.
{"formula": "Mg4AgAu15", "space_group": "P4/mmm", "property": "electric field gradients and quadrupole couplings", "method": {"name": "r²SCAN", "program": "dft", "known_error": "In our tests on 74 crystals, 83 quadrupole couplings of various elements lay typically 10% from the measured ones, and within 25% four times in five, though small ones can be far off."}, "notes": ["Spin–orbit coupling is left out, which can move the gradients at and beside Au. In our tests it moved some heavy elements' by next to nothing, and Bi's in Bi₂Se₃ by over half."], "caution": "Some of these results are doubtful; see the notes after them.", "values": {"sites": null}, "structure": {"cell": {"a": 4.107, "c": 20.531}, "sites": [["Mg", "2g", 0, 0, 0.1992], ["Mg", "2g", 0, 0, 0.4], ["Ag", "1a", 0, 0, 0], ["Au", "1c", 0.5, 0.5, 0], ["Au", "2e", 0, 0.5, 0.5], ["Au", "2h", 0.5, 0.5, 0.2007], ["Au", "2h", 0.5, 0.5, 0.4001], ["Au", "4i", 0, 0.5, 0.1016], ["Au", "4i", 0, 0.5, 0.3002]], "relaxed_in": "r²SCAN", "starting_structure": "a calculated one from the Alexandria database"}, "ground_state": {"method": "r²SCAN", "program": "dft", "energy_above_hull_meV_per_atom": 14, "magnetic_order": "none"}, "notes_on_the_results": {"notes": ["The gradients are for atoms at rest. Vzz is the tensor's principal value of largest size, in 10²¹ V/m², and η its asymmetry. C_Q is the size of eQVzz/h, for ¹⁹⁷Au, which has spin 3/2 and Q = +547 mb (Stone, IAEA, INDC(NDS)-0833, 2021). A site's number counts its element's sites in the structure's order. None is given as a value, since a gradient at Au didn't settle.", "The gradient at Au1 didn't settle, since its Vzz of about −3.72 changes by 1.13 on a coarser mesh of k-points.", "At Au2, Vzz = −9.30 at right angles to c and η = 0.05, so ¹⁹⁷Au has C_Q = 123 MHz and its NQR line at 61.5 MHz.", "At Au3, Vzz = −10.0 along c and η = 0, so ¹⁹⁷Au has C_Q = 132 MHz and its NQR line at 66.2 MHz.", "At Au4, Vzz = −9.02 along c and η = 0, so ¹⁹⁷Au has C_Q = 119 MHz and its NQR line at 59.7 MHz. A coarser mesh of k-points changes it by 8%.", "At Au5, Vzz = −7.54 at right angles to c and η = 0.03, so ¹⁹⁷Au has C_Q = 99.7 MHz and its NQR line at 49.9 MHz.", "At Au6, Vzz = −9.39 at right angles to c and η = 0.02, so ¹⁹⁷Au has C_Q = 124 MHz and its NQR line at 62.1 MHz.", "By Löwdin's projections, Au2's d orbitals hold 9.79 electrons, and dxy + dx²−y² − (dxz + dyz)/2 − dz² is +0.02, with z along the axis of Vzz; Au3's d orbitals hold 9.79 electrons, and dxy + dx²−y² − (dxz + dyz)/2 − dz² is +0.02, with z along the axis of Vzz; Au6's d orbitals hold 9.79 electrons, and dxy + dx²−y² − (dxz + dyz)/2 − dz² is +0.02, with z along the axis of Vzz. These counts move charge from anions to cations, so they compare only between sites with like neighbours, and to about 0.03 electron. A positive imbalance makes Vzz more positive, but uneven p orbitals, which aren't counted, often outweigh it.", "Vzz at other sites: Mg1 −0.05, Mg2 +0.02, Ag +0.40. Vzz at Ag is unsure, since it changes much with the k-points.", "At another element's site that isn't called unsure, a coarser mesh of k-points may change the gradient by up to a quarter, or by 0.04 × 10²¹ V/m² where it is small."]}, "run_times": {"this_property": ["r²SCAN single point with electric field gradients, 2 runs (20 atoms, 800 eV cutoff): 40 s (512 k-points) and 66 s (288 k-points) on 16 vCPUs.", "r²SCAN single point (20 atoms, 676 k-points): 63 s on 16 vCPUs (Intel Xeon).", "Together these used 45 vCPU-minutes."]}}